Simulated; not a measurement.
{"molecule": "AuMe3(PMe3)", "what": "The cross section and rate for the ionisation of trimethyl(trimethylphosphine)gold by electrons, with its polarisability, in the gas", "formula": "C6H18AuP", "ligands": {"Me": "methyl", "PMe3": "trimethylphosphine"}, "about": "Each species is calculated as one molecule in vacuum, in its lowest form found. Molecules are chosen to fill series, and some have never been made.", "series": ["The ions of MMe3(PMe3), in the gas", "The ions of AuMeₙ(PMe3), in the gas"], "method": {"structure": "The lowest form found of the neutral, a singlet, from starts that the learned potential OrbMol-v2 proposed. It was relaxed in ωB97X-D3(BJ), in PySCF.", "cross_section": "The binary-encounter-Bethe (BEB) model of Kim and Rudd (Phys. Rev. A 50, 3954), a formula with no fitted constant, on the binding and kinetic energies of Hartree–Fock orbitals from PySCF 2.15.1. Those are in def2-TZVP. The level with the largest share (100%) of the orbital that ωB97X-D3(BJ)'s ion lacks is moved to ωB97M-V's vertical ionisation energy, as is any that lies above that, and the others keep Hartree–Fock's energies, which are often too deep. The rates depend strongly on those levels, so they're rougher than the peak. It's the total over all the ions that a collision gives, but leaves out excitation followed by autoionisation. Orbitals of like energies are listed together. Atoms beyond Ne have that basis uncontracted, and SBKJC core potentials, after Huo and Kim (Chem. Phys. Lett. 319, 576). Ionisation from those cores is left out.", "on_G₀W₀'s_levels": "The same sum, on ωB97X-D3(BJ)'s orbitals in that basis, with their binding energies from PySCF's G₀W₀ (density-fitted, by analytic continuation), and with no level moved. Each estimates a band of the photoelectron spectrum, without spin–orbit coupling, though beyond about 20 eV a real band often breaks up into satellites. Levels that DFT puts deeper than 40 eV only keep DFT's energies, and are marked so. A level's make-up is Löwdin's, in the free atoms' orbitals.", "dipole_and_polarisability": "ωB97M-V without its VV10 term, in PySCF, with all electrons in x2c-TZVPPall and diffuse functions. The polarisability is the electronic part alone, from the dipole in small static fields."}, "checks_against_measurements": ["On 1 measured peak cross section of a transition metal's compound, BEB on Hartree–Fock's levels is off by 0.30 Å² (2.0%), but that is too few to judge. BEB on G₀W₀'s levels is off by 9.7%.", "The rates, and the cross sections away from the peak, aren't checked.", "On 23 measured first photoelectron bands of transition metals' compounds (mostly closed shells), G₀W₀ is off by a mean of 0.25 eV (2.6%) and at most 0.7 eV, which passes the limit of 5% that was set beforehand. Their deeper levels aren't checked.", "On 16 measured polarisabilities (of hydrides, halides, three metallocenes and OsO4), ωB97M-V is off by a mean of 0.31 Å³ (3.6%), which passes the limit of 6% that was set beforehand, as do its trends. It had no case like this one, so this counts as unchecked."], "vertical_ionisation_energy_eV": {"ωB97M-V": 8.05, "PBE0-D3(BJ)": 7.82, "r²SCAN-D4": 7.72, "B2GP-PLYP-D3(BJ)": 7.92, "CCSD(T)": 8.0}, "Hartree–Fock_orbitals_[binding_eV,kinetic_eV,electrons]": [[8.5, 31.3, 2, "moved to the ionisation energy"], [9.2, 29.5, 2], [11.5, 42.7, 2], [12.1, 53.5, 2], [12.4, 51.2, 4], [13.1, 29.1, 2], [13.7, 27.7, 8], [14.3, 48.3, 2], [14.8, 43.4, 6], [15.4, 27.5, 2], [15.5, 34.5, 2], [15.9, 27.2, 2], [16.1, 30.7, 2], [16.8, 25.2, 4], [17.3, 23.2, 2], [20.7, 23.1, 2], [23.8, 33.8, 4], [24.5, 31.5, 2], [26.3, 33.5, 4], [29.0, 24.4, 2], [76.3, 68.3, 6], [129.2, 52.6, 2], [305.2, 435.9, 12]], "BEB_cross_section_Å²": {"10 eV": 0.589, "12 eV": 1.41, "15 eV": 3.63, "20 eV": 9.51, "30 eV": 18.2, "50 eV": 25.4, "70 eV": 26.8, "100 eV": 26.1, "200 eV": 20.7, "500 eV": 12.1, "1000 eV": 7.36}, "its_peak": {"eV": 74, "Å²": 26.9}, "BEB_rate_coefficient_for_Maxwellian_electrons_m³_per_s": {"kT = 2 eV": {"value": 8.4e-16, "with_the_methods'_highest_and_lowest_ionisation_energies": [8.4e-16, 9.5e-16]}, "kT = 3 eV": {"value": 5.8e-15, "with_the_methods'_highest_and_lowest_ionisation_energies": [5.8e-15, 6.2e-15]}, "kT = 5 eV": {"value": 3.6e-14, "with_the_methods'_highest_and_lowest_ionisation_energies": [3.6e-14, 3.7e-14]}, "kT = 10 eV": {"value": 1.8e-13, "with_the_methods'_highest_and_lowest_ionisation_energies": [1.8e-13, 1.9e-13]}}, "on_G₀W₀'s_levels": {"G₀W₀_levels_[binding_eV,kinetic_eV,electrons,make-up]": [[8.0, 32.3, 2, "86% C 2p"], [8.7, 30.1, 2, "53% C 2p, 24% P 3p"], [10.2, 48.5, 2, "54% Au 5d"], [10.3, 58.6, 2, "65% Au 5d"], [10.6, 56.1, 4, "61% Au 5d, 20% C 2p"], [12.1, 29.5, 2, "56% C 2p, 39% H 1s"], [12.6, 43.4, 2, "43% Au 5d, 39% C 2p"], [12.7, 28.2, 8, "58% C 2p, 28% H 1s"], [13.1, 46.2, 2, "52% Au 5d, 27% C 2p"], [13.2, 36.4, 4, "42% C 2p, 32% Au 5d"], [14.0, 33.3, 2, "49% C 2p, 28% H 1s"], [14.4, 28.5, 2, "58% C 2p, 38% H 1s"], [14.9, 27.7, 4, "57% C 2p, 33% H 1s"], [15.6, 24.7, 4, "56% C 2p, 29% H 1s"], [16.0, 23.5, 2, "52% C 2p, 26% H 1s"], [18.6, 24.1, 2, "34% C 2p, 26% P 3s"], [20.7, 34.9, 4, "52% C 2s, 41% H 1s"], [21.3, 32.1, 2, "50% C 2s, 37% H 1s"], [23.1, 34.4, 4, "52% C 2s, 35% H 1s"], [25.1, 23.9, 2, "40% C 2s, 25% P 3s"], [67.9, 69.0, 6, "99% Au 5p", "DFT's"], [116.7, 53.9, 2, "97% Au 5s", "DFT's"], [279.3, 435.5, 12, "99% C 1s", "DFT's"]], "BEB_cross_section_Å²": {"10 eV": 0.693, "12 eV": 2.04, "15 eV": 5.62, "20 eV": 12.8, "30 eV": 22.8, "50 eV": 30.2, "70 eV": 31.4, "100 eV": 30.2, "200 eV": 23.6, "500 eV": 13.7, "1000 eV": 8.27}, "its_peak": {"eV": 70, "Å²": 31.4}, "BEB_rate_coefficient_for_Maxwellian_electrons_m³_per_s": {"kT = 2 eV": 1.2e-15, "kT = 3 eV": 8.2e-15, "kT = 5 eV": 4.8e-14, "kT = 10 eV": 2.3e-13}, "agreement": "Its first level, at 8.05 eV, is within 1% of ωB97M-V's vertical ionisation energy without its spin–orbit shift. Its peak is 17% above that on Hartree–Fock's levels, and its rate at kT = 3 eV is 40% above theirs."}, "in_ωB97M-V": {"dipole_moment_D": 5.55, "mean_polarisability_Å³": 21.9}, "atoms_in_ωB97X-D3(BJ)_Å": "Au 0.000 0.000 0.000; C -1.388 1.103 1.148; H -1.879 0.559 1.974; H -2.187 1.484 0.489; H -0.885 1.980 1.588; C 0.381 1.718 -1.083; H -0.228 2.569 -0.745; H 0.175 1.527 -2.148; H 1.447 1.976 -0.987; C 1.405 -1.000 -1.211; H 2.238 -1.406 -0.609; H 0.948 -1.850 -1.746; H 1.842 -0.329 -1.966; C 0.403 -3.436 0.808; P -0.460 -1.903 1.250; C -2.210 -2.376 1.209; C -0.086 -1.698 3.013; H 1.488 -3.276 0.876; H 0.109 -4.261 1.474; H 0.165 -3.700 -0.232; H -2.489 -2.625 0.175; H -2.822 -1.525 1.536; H -2.405 -3.244 1.858; H -0.368 -2.593 3.588; H -0.629 -0.824 3.398; H 0.992 -1.513 3.130", "run_times": ["ωB97X-D3(BJ) relaxations of a neutral species, with its vibrations, and its single points in four functionals and with spin–orbit coupling, and its ions at that structure, its Hartree–Fock orbitals and its dipole in small fields, in PySCF (26 atoms): 903 s on 16 vCPUs (AMD EPYC).", "ωB97X-D3(BJ) single points of a neutral and its cation, with the neutral's Hartree–Fock orbitals and G0W0 levels, in PySCF (26 atoms): 230 s on 16 vCPUs (AMD EPYC)."]}